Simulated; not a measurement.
{"formula": "Mg2CoSi2", "space_group": "C2/m", "property": "orbital make-up of the electronic states", "method": {"name": "r²SCAN, with Löwdin's projections of the states", "program": "our DFT code", "known_error": "In our tests on 61 crystals, our DFT code and VASP agreed within 0.05 eV on a centre and 1 point on a share nine times in ten, but another choice of orbitals often changes a share by 10 to 60% of itself, and typically moves a centre by 0.1 eV, or by 0.3 for an early metal's d and 0.7 for a metal's p."}, "notes": ["Our DFT code projects the states on free atoms' orbitals, made orthogonal by Löwdin's method, and our own script averages over energy, so counts and shares are approximate.", "A shell's centre is the mean energy of the middle 80% of its filled states, over all its element's atoms, and its marks are the means around their 10% and 90% points. Its count includes its share of the bonds, so a formally empty shell has one too.", "Energies are from the Fermi level, and states are counted down to −12 eV, or −17 for Si 3p. A shell may have gaps between its marks, so its centre is a mean and needn't be a level. Weight in a distant band can pull a mark far out, and the centre too.", "Densities of states are of both spins, and are converged to about 5%, except beside narrow peaks and in dips. Those at the Fermi level are averaged over about 0.1 eV, so beside a steep edge they take in its tail.", "The rest of the states lies in shells that aren't named, such as most elements' outer s, or in no orbital, as between the atoms. Most metals' empty p shells aren't projected on, so their neighbours' counts and shares take in part of that weight.", "The remaining notes are on the crystal's structure and ground state.", "r²SCAN puts the magnetic metals Cr, Fe and Co too low in energy beside many of their compounds, so one that has been made can seem unstable, most of all where that element is among its competing phases."], "values": {"filled_shells": {"Co 3d": {"electrons_per_atom": 8.2, "centre_eV": -1.95, "lower_mark_eV": -3.8, "upper_mark_eV": -0.7}, "Si 3p": {"electrons_per_atom": 3.6, "centre_eV": -3.56, "lower_mark_eV": -6.9, "upper_mark_eV": -1.0}}, "states_at_the_fermi_level_per_eV_per_atom": 0.31, "mean_states_per_eV_per_atom_in_ranges_from_the_fermi_level": {"−1.5 to 0 eV": 0.59, "−0.3 to 0 eV": 0.37, "0 to 0.3 eV": 0.28, "0 to 1.5 eV": 0.3}, "shares_at_the_fermi_level_percent": {"Co 3d": 42, "Si 3p": 38, "the rest": 20}, "states_at_the_fermi_level_per_eV_per_atom_of_its_element": {"Co 3d": 0.66, "Si 3p": 0.3}}, "structure": {"cell": {"a": 9.628, "b": 3.959, "c": 9.311, "beta": 118.92}, "sites": [["Mg", "4i", 0.0027, 0, 0.1734], ["Mg", "4i", 0.1931, 0, 0.6048], ["Co", "4i", 0.2728, 0, 0.1269], ["Si", "4i", 0.355, 0, 0.9388], ["Si", "4i", 0.4973, 0, 0.6262]], "relaxed_in": "r²SCAN", "starting_structure": "a calculated one from the Alexandria database"}, "ground_state": {"method": "r²SCAN", "program": "our DFT code", "energy_above_hull_meV_per_atom": 75, "magnetic_order": "none"}, "notes_on_the_results": {"notes": ["Within 1.5 eV of the Fermi level the density of states, per eV and atom and averaged over about 0.1 eV, is highest (0.78) at −1.15 eV. Within 1.5 eV of the Fermi level it is lowest (0.24) at the upper end of that range."]}, "run_times": {"this_property": ["Our DFT code, r²SCAN single point with density of states (10 atoms, 10×10×10 k-mesh, 18×18×18 k-mesh for the density of states): 56 s on 16 vCPUs (AMD EPYC)."]}}